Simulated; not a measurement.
{"formula": "NaFe3(PO4)3", "space_group": "C2/c", "property": "magnetic ordering temperature, exchange couplings and magnons", "method": {"name": "r²SCAN+U (U = 2.5 eV on Fe) fit to collinear orders' energies, with a classical Monte Carlo", "program": "The DFT code and UppASD 6.0.2", "known_error": "On oxides and fluorides with a U it was mostly too low, and came within a quarter of the measured ordering temperature for 7 of 9 in our first test but only 1 of 11 in a second, where it gave 0.1 to 2 times the measured one, and it was far too high for a ferromagnetic iodide."}, "notes": ["These values belong to the calculated collinear order, which may well not be the real one, and another order would have others.", "The couplings are from the energies of collinear orders, with the relaxed crystal held. 23 runs were made, in cells of up to 76 atoms. The k-meshes have 24 to 48 points.", "The Curie–Weiss temperature is much rougher than an ordering temperature, and can have the wrong sign where couplings compete.", "A coupling's neighbours are the number of such pairs that an atom of its first site has, on average.", "With a U the couplings and magnons may still be too strong. Classical spins order too low, which can hide that in the temperature.", "An element's sites are numbered as they come in the structure.", "The remaining notes are on the crystal's structure and ground state.", "In our tests on oxides, the gap in r²SCAN with a U missed measured ones by 0.5 eV on average, and was about as often too wide as too narrow.", "r²SCAN+U can choose the wrong magnetic order, or give one to a crystal that really has none."], "caution": "Some of these results are doubtful; see the notes after them.", "structure": {"cell": {"a": 11.592, "b": 12.354, "c": 6.477, "beta": 113.94}, "sites": [["Na", "4e", 0, 0.0008, 0.25], ["Fe", "4e", 0, 0.7152, 0.25], ["Fe", "8f", 0.2156, 0.1621, 0.6182], ["P", "4e", 0, 0.3125, 0.25], ["P", "8f", 0.2258, 0.1115, 0.1103], ["O", "8f", 0.0379, 0.2385, 0.4675], ["O", "8f", 0.1109, 0.3813, 0.2667], ["O", "8f", 0.1355, 0.3902, 0.851], ["O", "8f", 0.165, 0.0002, 0.1008], ["O", "8f", 0.1464, 0.1662, 0.8766], ["O", "8f", 0.2112, 0.1788, 0.2989]], "relaxed_in": "r²SCAN+U (U = 2.5 eV on Fe)", "starting_structure": "a measured one from the Crystallography Open Database"}, "values": {"neel_temperature_K": null, "mean_field_temperature_K": null, "curie_weiss_temperature_K": 312, "model_keeps_the_order": null, "magnon_bandwidth_meV": null, "mean_spins_with_what_they_induce_μB": {"Fe1": 5.0, "Fe2": 4.5}, "chief_couplings": [{"pair": "Fe2–Fe2", "distance_Å": 2.95, "neighbours": 1, "spins": "parallel", "J_meV": 145.7}, {"pair": "Fe2–Fe2", "distance_Å": 5.15, "neighbours": 2, "spins": "half opposed", "J_meV": 3.0}, {"pair": "Fe2–Fe2", "distance_Å": 5.79, "neighbours": 2, "spins": "opposed", "J_meV": -2.3}, {"pair": "Fe2–Fe2", "distance_Å": 6.1, "neighbours": 1, "spins": "opposed", "J_meV": -5.3}, {"pair": "Fe1–Fe2", "distance_Å": 3.32, "neighbours": 2, "spins": "opposed", "J_meV": -2.5}, {"pair": "Fe1–Fe2", "distance_Å": 4.83, "neighbours": 2, "spins": "opposed", "J_meV": -2.4}]}, "ground_state": {"method": "r²SCAN+U", "program": "dft", "energy_above_hull_meV_per_atom": 36, "magnetic_order": "antiferromagnetic"}, "notes_on_the_results": {"notes": ["They are fitted to E = −Σ J e·e over pairs of unit vectors, so a positive J favours parallel spins. There are 16 couplings, out to 6.2 Å, which take in those of longer bonds. Of the couplings, 10 are too small to tell from none, and taken as none. The fit misses the energies by 2.8 meV per spin, where those energies span 110 meV per spin. With only 7 of the couplings it misses by 4.0, so the others may be standing in for something else, and the results are rough.", "All of one atom's couplings add up to: Fe1 +9.92, Fe2 +161 meV. In such a sum each counts as positive where it favours this order. In the model, parallel spins lie 11 meV per spin above this order, with the structure held.", "Cooled in UppASD, the model ends in a spiral or canted state, 0.63 meV per spin below this order. That gain is 1.1% of the cooled state's energy. In that state the Fe2–Fe2 pairs at 5.15 Å that are opposed in this order have a mean cosine of +0.67, and the Fe2–Fe2 pairs at 5.15 Å that are parallel in this order have a mean cosine of +0.50. The gain is under twice what the fit misses its own energies by, so it doesn't show which state is really lower.", "In a classical Monte Carlo (UppASD) the cooled state orders at 52 K, against 625 K in mean field. Since that state isn't the collinear order that was calculated, neither of its temperatures is given as a value.", "With the same couplings, quantum spins that all had one S would have mean-field and Curie–Weiss temperatures (S + 1)/S times as large as these classical ones. But the model's moments differ in size, and if the real spins do too, no such factor holds.", "The remaining notes are on the crystal's structure and ground state.", "An atom of Fe has a shortest bond of 1.94 Å, against 2.12 in the starting structure."]}, "run_times": {"this_property": ["r²SCAN+U single point, 23 runs (spin-polarised): from 16 s (38 atoms, 48 k-points) to 81 s (76 atoms, 24 k-points) on 16 vCPUs (AMD EPYC), summing to 18 min.", "UppASD, classical Heisenberg Monte Carlo temperature scan with the model's ground state (12 spins and 40 couplings per cell, supercells of some thousands of spins): 78 s on 16 vCPUs (AMD EPYC).", "Together these used 5.1 vCPU-hours."]}}